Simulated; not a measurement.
{"formula": "Tl4As2O7", "space_group": "P-3m1", "property": "spin–orbit splittings at the band edges", "method": {"name": "r²SCAN with spin–orbit coupling", "program": "dft", "known_error": "In our tests on 11 semiconductors with no atom heavier than tellurium, r²SCAN's split-off energies were typically 5% under the measured ones (in Carrier and Wei, arXiv:cond-mat/0403409), while its gaps are usually too narrow, and its spin splittings have had only one test against measurement (Sakano et al., arXiv:1205.3005)."}, "notes": ["The bands, and so the gap, were made self-consistent with spin–orbit coupling, with no atom moved.", "The crystal has an inversion, which with time reversal keeps every level twofold, so no band's spins are split.", "Coordinates of k are in the reciprocal axes of the conventional cell.", "The remaining notes are on the crystal's structure and ground state.", "The gap in r²SCAN is typically 20 to 30% too narrow, by our tests.", "With spin–orbit coupling a gap in r²SCAN is usually too narrow, so it needn't be nearer the real one than the gap without."], "structure": {"cell": {"a": 5.958, "c": 7.637}, "sites": [["Tl", "2d", "1/3", "2/3", 0.0697], ["Tl", "2d", "1/3", "2/3", 0.5799], ["As", "2c", 0, 0, 0.2319], ["O", "1a", 0, 0, 0], ["O", "6i", 0.1564, 0.8436, 0.29]], "relaxed_in": "r²SCAN", "starting_structure": "a calculated one, made by putting other elements into a structure from the Materials Project or the Crystallography Open Database and relaxing it with the learned potential PET-OMat"}, "values": {"r²SCAN_gap_without_the_coupling_eV": 2.9, "r²SCAN_gap_with_the_coupling_eV": 2.78, "valence_top_at": "near k = (0.12, 0.13, 0)", "conduction_bottom_at": "K", "valence_spin_splitting_meV": 0, "valence_spin_splitting_coefficient_α_eV_Å": 0, "conduction_spin_splitting_meV": 0, "conduction_spin_splitting_coefficient_α_eV_Å": 0}, "ground_state": {"method": "r²SCAN", "program": "dft", "energy_above_hull_meV_per_atom": 16, "magnetic_order": "none"}, "notes_on_the_results": {"notes": ["Without the coupling, neither edge is a threefold level that lies clear of the other bands, so no split-off energy is given."]}, "run_times": {"this_property": ["r²SCAN+SOC single point with band energies (13 atoms, 36 k-points, with a search for the band edges over many further k-points): 9 s on 16 vCPUs (Intel Xeon)."]}}